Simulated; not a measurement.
{"fragment": "Ru(dmpd)2", "formula": "RuC14H22", "covered_by": "H*, 8 in the cell, or 5.0 a nm²", "abbreviations": {"dmpd": "2,4-dimethylpentadienyl, C7H11"}, "face": "Ru(0001)", "about": "Part of a network of reactions for the thermal atomic layer deposition of Ru on itself. The slab was cut from the crystal at rev-vdW-DF2's lattice (a = 2.711, c = 4.276 Å), and is 6.4 Å thick, with its lowest 50% of atoms held. In rev-vdW-DF2's tests of this slab with Cl, CO and an adatom, a finer k-mesh than the energies' moved an energy of adsorption by up to 0.01 eV (0.5%), a wider cell (where the site was the same) by 0.01 eV (0.6%), and more held layers by 0.07 eV (3.3%), where the percentages are of those energies' mean size.", "method": "Plane-wave PAW DFT in our DFT code. rev-vdW-DF2 made the structures and vibrations, from starts that learned potentials proposed, and r²SCAN+rVV10, optB88-vdW and RPBE are single points on those structures. optB88-vdW is close kin to rev-vdW-DF2, so their agreement shows little. RPBE has no dispersion, so it binds large fragments too weakly, to the slab and to each other. A star marks what is adsorbed. Energies are electronic, with no zero-point energy unless they say so. PET-MAD ran with D3 dispersion. The slab is Ru100, with its lowest 50 atoms held, in a cell of 1.59 nm² by 27.5 Å, with a dipole correction. Its k-mesh is 2×2 shifted for structures and 3×3 shifted for energies, which are extrapolated from a Gaussian smearing of 0.2 eV. Each energy had a search for lower electronic states. rev-vdW-DF2's also tested for a magnet, and the other methods have spin only where it found one. In a bond or a structure the slab's atoms are marked (s) and the layer's (l), and z is from the slab's highest atom under the layer alone. Atoms count as bonded within 1.22 times the sum of their covalent radii plus 0.1 Å, and hollows of different stacking aren't told apart. Wavenumbers are with the slab held still, so by the reduced mass the stretch of a bond to one of its atoms is too low, by up to about half where that atom is much the lighter. The layer is held still too, so the stretch of a heavy atom's bond to one of its light atoms can be several times too low. The layer's copies are spectators, and whatever the equation names is added to them. Every structure has that same count, which stay whole on the slab but are arranged anew, and its energy is taken against the layer alone, as its own search arranged it, which needn't be the lowest way. What is added can squeeze the spectators into the rest of a small cell, which can cost more than on a wide face at this coverage. Only a metal atom that is added, bare or in a complex, may bond to spectators, and not if one of its ligands is their like. Any other bond to one counts as another species, and so as another step. Whether such a layer would form, or last at a process's temperature, isn't tested here.", "the_layer_alone_in_rev-vdW-DF2": {"copies_by_their_bonds": {"H to 3 Ru": 8}}, "known_errors": ["Against 9 binding energies of H, O and small molecules on Ru, Rh and Ir, derived from measurements, the mean absolute error was 0.33 eV (29% of the mean size) in rev-vdW-DF2, 0.49 (43%) in r²SCAN+rVV10, 0.33 (29%) in optB88-vdW and 0.29 (25%) in RPBE. In rev-vdW-DF2, all of them were too strong. RPBE's error is mostly that of NH₃ and two alkanes, which it binds too weakly or not at all. In rev-vdW-DF2, 7 differences between them of over 0.2 eV (0.61 on average) were 25% off, and 100% had the right sign. So rev-vdW-DF2 missed our pass mark (0.2 eV and 25%, with differences under 50% off and 85% right in sign). Trends between faces are barely tested. No measured case had a halogen, a precursor or a large ligand, or was on Mo or a compound.", "In all 26 whole reactions that were checked against tabulated enthalpies (of metal halides, carbonyls and RuO₄), all four methods put the way from the gaseous precursor to the film too far uphill, by a mean 1.6 to 1.9 eV a molecule (47% to 57% of the mean size). Their spread doesn't show this error, and how it's shared among the steps is unknown.", "That check is of clean faces. Among spectators only two values were checked, water's binding among O on Ru and CO's barrier to burning among O on Rh (with 0.44 of a layer, against the measured 0.5), and the mean absolute error was 0.18 eV (20% of the mean size) in rev-vdW-DF2, 0.33 (37%) in r²SCAN+rVV10, 0.18 (21%) in optB88-vdW and 0.27 (30%) in RPBE. These are too few for a pass.", "A lower arrangement may exist. A fragment that is no step's reactant has seldom had such a start.", "Of 161 random states and tops on covered faces, a search twice as long from another seed found one lower by over 0.1 eV for 29 (18%), by 1.12 eV at most, and only a higher one for 25. It found one for 1 of the 2 that had none.", "In 14 random cases with no spin in the narrower cells, VASP's r²SCAN+rVV10 gave the saddles' heights over their two ends within 0.008 eV of this program's on average (1.0% of their mean size), and 0.04 eV at worst."], "search": "The learned potential PET-MAD relaxed 56 starts, and then 32 changes to the lowest. The starts brought the free molecule down onto the layer or into a hole in it, or took its poses from the clean face, so a lower form may lie behind a barrier. One more had DFT's state on the clean face, held while the spectators settled. Another learned potential relaxed the lowest again. DFT relaxed 7 of the proposed structures.", "reaction": "Ru(dmpd)2(g) → Ru(dmpd)2*", "its_energy_eV": {"covered": {"rev-vdW-DF2": -1.33, "r²SCAN+rVV10": -1.81, "optB88-vdW": -1.32, "RPBE": 1.1, "range": "2.91 eV, 209% of their mean size (0.49 eV without RPBE)", "signs": "differ, but only by RPBE's"}, "clean": {"rev-vdW-DF2": -1.45, "r²SCAN+rVV10": -1.95, "optB88-vdW": -1.42, "RPBE": 0.96}}, "rise_from_the_clean_face_eV": {"rev-vdW-DF2": 0.12, "r²SCAN+rVV10": 0.14, "optB88-vdW": 0.09, "RPBE": 0.14, "range": "0.05 eV, 41% of their mean size (0.05 eV without RPBE)", "signs": "agree"}, "in_rev-vdW-DF2": {"bonded": "C to 1 Ru (×2); C to 3 Ru", "bonded_on_the_clean_face": "C to 1 Ru (×2); C to 3 Ru", "bonds_to_the_slab_Å": {"C20–Ru(s)": [2.24], "C30–Ru(s)": [2.27], "C31–Ru(s)": [2.17, 2.38, 2.45]}, "own_bonds_Å": {"Ru1–C2": 2.16, "Ru1–C5": 2.17, "C2–C5": 1.43, "C5–C6": 1.51, "Ru1–C10": 2.2, "C5–C10": 1.44, "Ru1–C12": 2.16, "C10–C12": 1.43, "Ru1–C13": 2.11, "C12–C13": 1.44, "C12–C16": 1.51, "Ru1–C20": 2.35, "Ru1–C23": 2.23, "C20–C23": 1.45, "C23–C24": 1.5, "Ru1–C28": 2.23, "C23–C28": 1.41, "C28–C30": 1.46, "C30–C31": 1.5, "C31–H32": 1.15, "C30–C34": 1.52}, "bader_charge_e": -0.12, "bader_charges_e": {"Ru1": 0.68, "C2": -0.11, "C5": -0.07, "C6": 0.03, "C10": -0.1, "C12": -0.06, "C13": -0.1, "C16": 0.02, "C20": -0.25, "C23": -0.06, "C24": 0.03, "C28": -0.11, "C30": -0.12, "C31": -0.31, "C34": 0.01}, "work_function_eV": {"the_layer_alone": 5.3, "with_it": 3.97}, "wavenumbers_cm-1": "32 38 44 56 70 103 109 115 143 157 168 177 187 195 218 222 234 240 270 290 322 336 345 375 390 399 408 417 426 435 461 462 475 524 541 570 584 593 726 767 782 814 843 849 852 862 868 905 918 949 962 971 978 981 991 993 998 1010 1012 1020 1043 1053 1079 1116 1178 1226 1244 1264 1269 1331 1340 1343 1353 1356 1359 1365 1379 1399 1416 1418 1423 1426 1427 1434 1440 1445 1466 1473 1478 2350 2606 2627 2837 2873 2926 2929 2936 2980 2982 2986 2992 3000 3005 3011 3015 3023 3029 3043 3047 3079 3102", "to_the_nearest_spectators_Å": ["H9–H(l) 3.14", "H11–H(l) 3.44", "H37–H(l) 3.86"], "structure_Å": "Ru1 0.00 0.00 3.86; C2 1.24 -0.21 5.61; H3 0.69 0.11 6.50; H4 2.27 0.16 5.60; C5 1.05 -1.50 5.02; C6 2.23 -2.30 4.53; H7 3.08 -1.65 4.30; H8 2.56 -2.99 5.33; H9 1.99 -2.91 3.64; C10 -0.26 -2.01 4.71; H11 -0.28 -2.95 4.14; C12 -1.49 -1.28 4.77; C13 -1.52 0.04 5.33; H14 -1.14 0.25 6.33; H15 -2.42 0.62 5.09; C16 -2.68 -1.87 4.06; H17 -2.40 -2.53 3.23; H18 -3.28 -2.45 4.78; H19 -3.34 -1.08 3.67; C20 -1.39 0.96 2.22; H21 -1.04 -0.11 2.12; H22 -2.44 0.98 2.51; C23 -0.58 1.94 2.92; C24 -1.28 3.11 3.54; H25 -2.21 2.81 4.04; H26 -1.55 3.84 2.75; H27 -0.63 3.63 4.27; C28 0.83 1.87 2.98; H29 1.31 2.67 3.55; C30 1.79 0.97 2.34; C31 1.56 -0.37 1.71; H32 0.60 -0.97 1.96; H33 2.42 -1.06 1.97; C34 3.21 1.18 2.87; H35 3.95 0.59 2.30; H36 3.29 0.87 3.92; H37 3.49 2.24 2.80; Ru(s) -1.14 1.05 -0.01; Ru(s) 1.64 1.05 0.07; Ru(s) 0.27 -1.32 -0.05; Ru(s) 2.99 -1.32 -0.04; H(l) 2.98 -4.40 1.06; H(l) 0.24 -4.39 1.06; H(l) 5.64 4.94 1.06"}, "run_times": ["a search for a fragment's layers with the learned potential PET-MAD (138 atoms): 2,236 s on 16 vCPUs (AMD EPYC).", "anneals by molecular dynamics, and relaxations with a learned potential, and not DFT (108 atoms): 97 s on one shared H100.", "relaxations with a learned potential, and not DFT, 2 runs (108 to 145 atoms): 1 to 3 s each on one shared H100.", "rev-vdW-DF2 relaxation of a slab in our DFT code, 12 runs (108 to 145 atoms): 61 to 1,815 s each on 16 vCPUs (AMD EPYC, Intel Xeon).", "rev-vdW-DF2 single point on a slab in our DFT code, with a search for lower electronic states, 4 runs (108 to 145 atoms): 52 to 972 s each on 16 vCPUs (AMD EPYC).", "a search for a fragment's poses with the learned potential PET-MAD (137 atoms): 585 s on 16 vCPUs (AMD EPYC).", "a search for a fragment's poses among spectators with the learned potential PET-MAD (145 atoms): 824 s on 16 vCPUs (Intel Xeon).", "a search for spectators' places around a held fragment with the learned potential PET-MAD (145 atoms): 137 s on 16 vCPUs (Intel Xeon).", "r²SCAN+rVV10 single point on a slab in our DFT code, with a search for lower electronic states, 2 runs (108 to 145 atoms): 416 to 786 s each on 16 vCPUs (AMD EPYC, Intel Xeon).", "optB88-vdW single point on a slab in our DFT code, with a search for lower electronic states, 2 runs (108 to 145 atoms): 87 to 393 s each on 16 vCPUs (AMD EPYC, Intel Xeon).", "RPBE single point on a slab in our DFT code, with a search for lower electronic states, 2 runs (108 to 145 atoms): 66 to 248 s each on 16 vCPUs (AMD EPYC, Intel Xeon).", "rev-vdW-DF2 force constants of an adsorbate by finite differences in our DFT code, 7 runs (145 atoms): 1,091 to 4,277 s each on 16 vCPUs (AMD EPYC, Intel Xeon)."]}